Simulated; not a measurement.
{"formula": "La2Ru2Zn", "space_group": "C2/c", "property": "optical response and colour of a metal", "method": {"name": "r²SCAN", "program": "dft", "known_error": "In our tests on 21 metals, its reflectance near 633 nm missed the measured one by 4 percentage points in the median, but by 19 to 28 in copper, TiN and AuAl₂, and in an earlier test by 38 in VN."}, "notes": ["The spectrum is that of independent particles, without local fields or spin–orbit coupling. The free electrons' damping isn't calculated, but taken as 0.1 eV. The transitions between bands are smeared by 0.1 eV, and their lifetimes, which would smooth peaks and dips, are left out.", "A reflectance is a flat surface's at normal incidence, and the colour is that of its mirror reflection in daylight. They and ε are means over polarisations. The film is free-standing and has that mean ε, and the sunlight is AM1.5G. The sphere is far smaller than the wavelength, and a value for a range is a mean over photon energy.", "r²SCAN misplaces the f levels of La, so the transitions from or to them are unreliable.", "The lowest plasmon is taken as the first energy at which ε₁ rises through zero with an ε₂ under 2, or under 5 if that zero is sharp. The strongest peak of energy loss can lie far higher. Over 8 eV ε₁ often grazes zero, so the plasmon can be many eV wide, and another zero could have counted. Its energy hasn't been tested against measurement."], "values": {"unscreened_plasma_energy_of_free_electrons_eV": 2.1, "least_unscreened_plasma_energy_over_polarisations_eV": 1.76, "polarisation_of_plasmon_and_onset": "in the direction in which the crystal conducts best", "lowest_plasmon_eV": 13.4, "interband_onset_eV": null, "reflectance_percent": {"450 nm": 54, "550 nm": 54, "633 nm": 53, "650 nm": 53}, "permittivity_at_633_nm": {"ε1": 4.6, "ε2": 24}, "interband_ε2": {"0.5 eV": 61, "0.75 eV": 38, "1 eV": 31, "1.25 eV": 32, "1.5 eV": 33, "2 eV": 24, "3 eV": 18, "5 eV": 8.3}, "colour_CIELAB": {"L*": 78, "a*": 0, "b*": -1, "C*": 1}, "sunlight_absorbed_by_an_opaque_piece_percent": 44, "daylight_through_a_10_nm_film_percent": 19, "width_of_hyperbolic_range_eV": 0.0, "absorption_of_a_small_sphere_in_water_um2_per_um3": {"400 to 700 nm": 12, "700 to 1350 nm": 4.1}, "mean_interband_ε2_from_800_to_2500_nm": 36}, "structure": {"cell": {"a": 10.524, "b": 5.259, "c": 8.18, "beta": 106.38}, "sites": [["La", "8f", 0.1494, 0.1153, 0.1332], ["Ru", "8f", 0.1338, 0.3358, 0.53], ["Zn", "4e", 0, 0.5838, 0.25]], "relaxed_in": "r²SCAN", "starting_structure": "a calculated one from the Alexandria database"}, "ground_state": {"method": "r²SCAN", "program": "dft", "energy_above_hull_meV_per_atom": 48, "magnetic_order": "none"}, "notes_on_the_results": {"notes": ["The free electrons' plasma energy is 2.10 eV (2.4 along b, 2.1 at 7° from a and 1.8 nearly perpendicular to the ab plane). The plasmon is given for light polarised in the direction in which the crystal conducts best. That polarisation's ε₁ first rises through zero at 0.17 eV, but with an ε₂ of 220 that is too damped to count as a plasmon. The lowest zero that is sharp, or has little loss, is the plasmon at 13.40 eV.", "For light polarised in the direction in which the crystal conducts best, the ε₂ of the transitions between bands is already over 1 at 0.3 eV, the lowest energy that is looked at, so no onset is given. A clear window, in which it stays under 1 just above the plasmon, is looked for only where the plasmon lies under 5 eV.", "At 633 nm, depending on the polarisation, the reflectance runs from 47 to 56%, a contrast of 10 points by the unrounded values.", "The absorption of a small sphere of it in water has no strong, clear peak between 0.5 and 5 eV, but rises to 69 μm² per μm³ by 5 eV. The sphere's plasmon needs ε₁ near −3.5 and a small ε₂.", "From 2.28 eV to 3.12 eV, ε₁ is negative for one polarisation and positive for another, and that is the widest of several such stretches. But to count as hyperbolic it has to be larger in size than ε₂ in both, and no such range is 0.05 eV wide. Within that stretch it comes nearest at 2.81 eV, where ε is −2.6 + 23i along b and 2.1 + 18i nearly perpendicular to the bc plane."]}, "run_times": {"this_property": ["r²SCAN single point with independent-particle optics (10 atoms, 288 k-points, 197 bands, k·p interpolation between the k-points): 65 s on 16 vCPUs (AMD EPYC)."]}}